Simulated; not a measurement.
{"formula": "CaSiO3", "space_group": "P2_1/c", "property": "phonon spectrum", "method": {"name": "harmonic phonons by finite displacements in r²SCAN", "program": "The DFT code for the forces and phonopy 4.13 for the interpolation, with our own scripts for the force constants and sums", "known_error": "In our tests of r²SCAN on insulators without moments, the highest optical frequency at Γ, without any longitudinal shift, was typically 1.3% from the measured one (91 crystals) and the entropy at 298 K 1.2% (62), with nine in ten within about 6 and 4%, but one soft polar mode was 30% too low."}, "notes": ["The force constants are from frozen waves at 8 distinct wavevectors, on a superlattice that is at least 14 Å across.", "The LO–TO splitting is from Born charges and ε∞ found by perturbation theory with r²SCAN.", "The optical frequencies at Γ are without the shift of the longitudinal modes.", "The sums over the modes are given whether or not the crystal survives to each temperature, and leave out anharmonicity and thermal expansion.", "An instability between the calculated wavevectors could be missed, as could a weak one to a uniform strain.", "The Debye temperature is that of a Debye spectrum with the same mean frequency, and can lie far from the usual one, which rests on the sound waves.", "The dispersion's lines are in the reciprocal axes of the conventional cell, and run from Γ up to the wave that doubles the primitive cell. A point with * is interpolated, which is least sure for the lowest branches, and can make a real mode imaginary. At ζ = 0 the longitudinal modes have their shift for that direction. Only the lowest and the highest modes are listed, and … stands for the rest.", "Wavevectors q are in the reciprocal axes of the conventional cell.", "The remaining notes are on the crystal's structure and ground state.", "The gap in r²SCAN is typically 20 to 30% too narrow, by our tests."], "structure": {"cell": {"a": 7.075, "b": 7.32, "c": 15.417, "beta": 95.51}, "sites": [["Ca", "4e", 0.0289, 0.1246, 0.2527], ["Ca", "4e", 0.2601, 0.6266, 0.5998], ["Ca", "4e", 0.2632, 0.1218, 0.602], ["Si", "4e", 0.2306, 0.1584, 0.9075], ["Si", "4e", 0.2306, 0.5924, 0.9076], ["Si", "4e", 0.4434, 0.6238, 0.3015], ["O", "4e", 0.0346, 0.6392, 0.8494], ["O", "4e", 0.0358, 0.1124, 0.8479], ["O", "4e", 0.2337, 0.1223, 0.0092], ["O", "4e", 0.2369, 0.6278, 0.0099], ["O", "4e", 0.2725, 0.1242, 0.39], ["O", "4e", 0.2997, 0.6238, 0.2144], ["O", "4e", 0.3299, 0.1253, 0.201], ["O", "4e", 0.4063, 0.6967, 0.8644], ["O", "4e", 0.4076, 0.0556, 0.8642]], "relaxed_in": "r²SCAN", "starting_structure": "a measured one from the Crystallography Open Database"}, "values": {"has_imaginary_modes": false, "highest_frequency_cm-1": 1135, "optical_frequencies_at_gamma_cm-1": [53, 81, 83, 88, 88, 99, 102, 107, 107, 109, 111, 115, 120, 121, 134, 137, 137, 145, 152, 153, 155, 157, 158, 160, 165, 167, 169, 170, 173, 174, 180, 182, 187, 188, 192, 192, 197, 200, 206, 210, 213, 216, 224, 224, 230, 231, 235, 238, 242, 247, 248, 248, 254, 255, 258, 262, 265, 267, 269, 275, 276, 278, 279, 282, 288, 288, 289, 293, 298, 299, 302, 303, 304, 306, 311, 315, 318, 321, 326, 329, 331, 334, 335, 335, 337, 339, 339, 343, 344, 375, 387, 391, 393, 397, 398, 401, 403, 404, 405, 411, 412, 439, 441, 442, 444, 447, 452, 456, 462, 464, 464, 465, 477, 479, 482, 484, 487, 487, 492, 503, 505, 506, 507, 507, 512, 555, 565, 575, 576, 627, 632, 637, 643, 682, 682, 687, 688, 688, 688, 707, 707, 890, 892, 893, 900, 901, 902, 907, 908, 935, 935, 936, 936, 954, 961, 968, 968, 998, 998, 1007, 1009, 1011, 1015, 1016, 1017, 1022, 1024, 1027, 1030, 1043, 1068, 1068, 1069, 1070, 1071, 1071, 1133], "highest_longitudinal_frequency_at_gamma_cm-1": 1135, "frequencies_at_zone_boundary_cm-1": {"q = (0, 0, 1/2)": [33, 33, 51, 51, 79, 79, 86, 86, 97, 97, 102, 102, 110, 110, 118, 118, 131, 131, 133, 133, 141, 141, 154, 154, 157, 157, 159, 159, 166, 166, 171, 171, 181, 181, 186, 186, 194, 194, 197, 197, 211, 211, 214, 214, 221, 221, 226, 226, 228, 228, 243, 243, 248, 248, 250, 250, 258, 258, 265, 265, 270, 270, 278, 278, 280, 280, 286, 286, 290, 290, 295, 295, 303, 303, 305, 305, 316, 316, 317, 317, 325, 325, 331, 331, 334, 334, 336, 336, 341, 341, 343, 343, 380, 380, 394, 394, 399, 399, 400, 400, 408, 408, 412, 412, 440, 440, 442, 442, 450, 450, 463, 463, 466, 466, 473, 473, 485, 485, 487, 487, 491, 491, 503, 503, 506, 506, 510, 510, 566, 566, 575, 575, 629, 629, 641, 641, 682, 682, 687, 687, 689, 689, 707, 707, 891, 891, 900, 900, 901, 901, 908, 908, 935, 935, 936, 936, 963, 963, 968, 968, 998, 998, 1009, 1009, 1014, 1014, 1020, 1020, 1023, 1023, 1030, 1030, 1063, 1063, 1068, 1068, 1071, 1071, 1134, 1134], "q = (1/2, 0, 0)": [79, 80, 87, 88, 95, 100, 105, 107, 112, 114, 119, 120, 125, 127, 130, 136, 139, 144, 144, 147, 153, 158, 158, 158, 159, 162, 166, 168, 171, 176, 180, 181, 184, 184, 195, 199, 201, 203, 205, 208, 210, 211, 212, 217, 222, 225, 227, 230, 234, 234, 238, 240, 243, 244, 246, 247, 247, 250, 255, 256, 261, 262, 264, 264, 264, 271, 274, 276, 278, 288, 289, 290, 297, 297, 300, 302, 309, 312, 314, 316, 320, 322, 325, 331, 337, 337, 342, 343, 345, 348, 364, 365, 384, 387, 390, 390, 393, 395, 396, 399, 413, 418, 421, 427, 441, 442, 443, 444, 451, 452, 458, 459, 464, 464, 467, 467, 469, 479, 484, 487, 492, 492, 499, 500, 504, 505, 505, 506, 557, 558, 559, 564, 631, 640, 645, 653, 681, 682, 685, 685, 689, 689, 704, 704, 900, 900, 901, 907, 908, 908, 909, 911, 936, 936, 937, 937, 954, 957, 970, 974, 1000, 1003, 1008, 1013, 1014, 1014, 1019, 1021, 1024, 1029, 1031, 1048, 1058, 1069, 1069, 1069, 1069, 1080, 1088, 1116], "q = (1/2, 0, 1/2)": [82, 82, 86, 86, 98, 98, 106, 106, 109, 109, 117, 117, 127, 127, 136, 136, 140, 140, 149, 149, 152, 152, 160, 160, 164, 164, 169, 169, 174, 174, 181, 181, 183, 183, 196, 196, 200, 200, 206, 206, 208, 208, 213, 213, 221, 221, 223, 223, 237, 237, 241, 241, 245, 245, 248, 248, 253, 253, 256, 256, 262, 262, 263, 263, 272, 272, 274, 274, 284, 284, 286, 286, 295, 295, 301, 301, 307, 307, 317, 317, 321, 321, 329, 329, 338, 338, 340, 340, 350, 350, 364, 364, 387, 387, 388, 388, 393, 393, 398, 398, 417, 417, 422, 422, 441, 441, 444, 444, 451, 451, 459, 459, 464, 464, 466, 466, 476, 476, 486, 486, 491, 491, 501, 501, 505, 505, 505, 505, 557, 557, 562, 562, 635, 635, 650, 650, 680, 680, 687, 687, 688, 688, 704, 704, 900, 900, 906, 906, 907, 907, 910, 910, 936, 936, 937, 937, 956, 956, 972, 972, 1004, 1004, 1011, 1011, 1014, 1014, 1022, 1022, 1025, 1025, 1029, 1029, 1068, 1068, 1069, 1069, 1073, 1073, 1106, 1106], "q = (0, 1/2, 1/2)": [82, 82, 86, 86, 99, 99, 99, 99, 110, 110, 113, 113, 121, 121, 128, 128, 130, 130, 136, 136, 137, 137, 147, 147, 155, 155, 156, 156, 171, 171, 171, 171, 177, 177, 179, 179, 197, 197, 201, 201, 209, 209, 210, 210, 218, 218, 230, 230, 231, 231, 236, 236, 240, 240, 248, 248, 260, 260, 263, 263, 269, 269, 272, 272, 274, 274, 278, 278, 283, 283, 288, 288, 296, 296, 306, 306, 306, 306, 308, 308, 330, 330, 333, 333, 338, 338, 339, 339, 348, 348, 352, 352, 370, 370, 377, 377, 394, 394, 404, 404, 414, 414, 417, 417, 427, 427, 438, 438, 446, 446, 452, 452, 455, 455, 459, 459, 496, 496, 496, 496, 522, 522, 522, 522, 539, 539, 558, 558, 566, 566, 569, 569, 625, 625, 630, 630, 649, 649, 653, 653, 721, 721, 723, 723, 881, 881, 883, 883, 922, 922, 925, 925, 933, 933, 933, 933, 981, 981, 987, 987, 1000, 1000, 1004, 1004, 1014, 1014, 1014, 1014, 1025, 1025, 1027, 1027, 1055, 1055, 1068, 1068, 1076, 1076, 1095, 1095], "q = (0, 1/2, 0)": [83, 83, 89, 89, 98, 98, 101, 101, 105, 105, 116, 116, 121, 121, 125, 125, 127, 127, 135, 135, 142, 142, 148, 148, 152, 152, 158, 158, 164, 164, 174, 174, 179, 179, 182, 182, 194, 194, 201, 201, 207, 207, 215, 215, 219, 219, 227, 227, 230, 230, 235, 235, 244, 244, 250, 250, 258, 258, 260, 260, 266, 266, 274, 274, 276, 276, 279, 279, 281, 281, 287, 287, 292, 292, 304, 304, 309, 309, 315, 315, 330, 330, 334, 334, 336, 336, 337, 337, 348, 348, 351, 351, 368, 368, 379, 379, 395, 395, 403, 403, 414, 414, 417, 417, 426, 426, 436, 436, 446, 446, 453, 453, 456, 456, 460, 460, 491, 491, 501, 501, 519, 519, 524, 524, 539, 539, 559, 559, 563, 563, 572, 572, 625, 625, 631, 631, 649, 649, 654, 654, 721, 721, 723, 723, 879, 879, 885, 885, 922, 922, 924, 924, 929, 929, 939, 939, 980, 980, 990, 990, 994, 994, 1008, 1008, 1011, 1011, 1017, 1017, 1023, 1023, 1034, 1034, 1044, 1044, 1072, 1072, 1075, 1075, 1095, 1095], "q = (1/2, 1/2, 1/2)": [96, 96, 102, 102, 113, 113, 114, 114, 119, 119, 122, 122, 130, 130, 131, 131, 134, 134, 141, 141, 148, 148, 152, 152, 160, 160, 170, 170, 179, 179, 188, 188, 190, 190, 201, 201, 207, 207, 209, 209, 216, 216, 222, 222, 225, 225, 228, 228, 231, 231, 238, 238, 244, 244, 248, 248, 255, 255, 255, 255, 261, 261, 261, 261, 272, 272, 273, 273, 278, 278, 280, 280, 282, 282, 289, 289, 292, 292, 297, 297, 327, 327, 335, 335, 346, 346, 346, 346, 357, 357, 361, 361, 372, 372, 373, 373, 399, 399, 404, 404, 413, 413, 418, 418, 428, 428, 436, 436, 450, 450, 451, 451, 460, 460, 460, 460, 493, 493, 498, 498, 512, 512, 514, 514, 536, 536, 539, 539, 558, 558, 558, 558, 628, 628, 630, 630, 648, 648, 650, 650, 721, 721, 726, 726, 890, 890, 895, 895, 909, 909, 910, 910, 933, 933, 938, 938, 986, 986, 989, 989, 1006, 1006, 1007, 1007, 1010, 1010, 1015, 1015, 1028, 1028, 1040, 1040, 1057, 1057, 1065, 1065, 1079, 1079, 1085, 1085], "q = (1/2, 1/2, 0)": [102, 102, 104, 104, 109, 109, 118, 118, 120, 120, 123, 123, 125, 125, 130, 130, 137, 137, 138, 138, 141, 141, 153, 153, 162, 162, 165, 165, 183, 183, 188, 188, 195, 195, 201, 201, 205, 205, 211, 211, 217, 217, 222, 222, 224, 224, 227, 227, 231, 231, 238, 238, 248, 248, 250, 250, 252, 252, 258, 258, 258, 258, 265, 265, 270, 270, 272, 272, 277, 277, 279, 279, 284, 284, 289, 289, 290, 290, 298, 298, 327, 327, 334, 334, 343, 343, 349, 349, 356, 356, 361, 361, 372, 372, 375, 375, 400, 400, 404, 404, 412, 412, 418, 418, 429, 429, 439, 439, 447, 447, 452, 452, 453, 453, 466, 466, 493, 493, 500, 500, 510, 510, 516, 516, 535, 535, 540, 540, 556, 556, 560, 560, 628, 628, 631, 631, 648, 648, 650, 650, 721, 721, 726, 726, 890, 890, 896, 896, 909, 909, 910, 910, 933, 933, 938, 938, 985, 985, 993, 993, 997, 997, 1003, 1003, 1015, 1015, 1023, 1023, 1034, 1034, 1038, 1038, 1045, 1045, 1070, 1070, 1080, 1080, 1085, 1085]}, "dispersion_cm-1": {"(ζ, 0, 0)": {"ζ = 0": [0, 0, 0, 53, 81, 83, 88, 88, 99, 102, 107, 107, 109, 111, 115, 120, 121, 134, "…", 1070, 1071, 1071, 1087, 1133], "ζ = 1/4*": [40, 46, 88, 90, 91, 97, 99, 100, 105, 107, 109, 111, 115, 122, 123, "…", 1070, 1070, 1076, 1087, 1124], "ζ = 1/2": [79, 80, 87, 88, 95, 100, 105, 107, 112, 114, 119, 119, 125, 127, 130, "…", 1069, 1069, 1080, 1088, 1116]}, "(0, ζ, 0)": {"ζ = 0": [0, 0, 0, 53, 81, 83, 88, 88, 99, 102, 107, 108, 109, 111, 115, 120, 121, "…", 1070, 1071, 1071, 1093, 1133], "ζ = 1/4*": [45, 54, 66, 87, 88, 90, 94, 99, 102, 103, 108, 111, 113, 118, 118, "…", 1071, 1072, 1088, 1095, 1111], "ζ = 1/2": [83, 83, 89, 89, 98, 98, 101, 101, 105, 105, 116, 116, 121, 121, 125, 125, 127, 127, 135, 135, 142, 142, 148, 148, 152, 152, 158, 158, 164, 164, "…", 1034, 1034, 1044, 1044, 1072, 1072, 1075, 1075, 1095, 1095]}, "(0, 0, ζ)": {"ζ = 0": [0, 0, 0, 53, 81, 83, 88, 88, 99, 102, 107, 107, 109, 111, 115, 120, 121, 134, "…", 1070, 1071, 1071, 1133, 1135], "ζ = 1/4*": [17, 26, 41, 47, 74, 82, 85, 89, 102, 102, 107, 108, 112, 112, 114, "…", 1069, 1071, 1071, 1133, 1135], "ζ = 1/2": [33, 33, 51, 51, 79, 79, 86, 86, 97, 97, 102, 102, 110, 110, 118, 118, 131, 131, 133, 133, 141, 141, 154, 154, 157, 157, 159, 159, 166, 166, "…", 1030, 1030, 1063, 1063, 1068, 1068, 1071, 1071, 1134, 1134]}}, "density_of_states": {"bin_width_cm-1": 100, "percent_of_modes": [3, 18, 21, 13, 13, 6, 5, 2, 2, 8, 10, 0]}, "mean_frequency_cm-1": 458, "mean_frequency_by_element_cm-1": {"Ca": 227, "Si": 593, "O": 490}, "debye_temperature_of_the_mean_frequency_K": 879, "widest_gap_cm-1": 153, "branch_groups": [{"branches": 132, "range_cm-1": [0, 576], "kinetic_energy_percent": {"O": 59, "Ca": 27, "Si": 14}}, {"branches": 12, "range_cm-1": [623, 726], "kinetic_energy_percent": {"Si": 54, "O": 45}}, {"branches": 36, "range_cm-1": [879, 1135], "kinetic_energy_percent": {"O": 69, "Si": 31}}], "zero_point_energy_meV_per_atom": 85.2, "vibrational_free_energy_meV_per_atom": {"50 K": 85, "100 K": 84, "200 K": 77, "298 K": 63, "600 K": -11, "1000 K": -162}, "vibrational_entropy_J_per_K_mol_atoms": {"50 K": 0.7, "100 K": 3.5, "200 K": 10.3, "298 K": 16.3, "600 K": 30.1, "1000 K": 41.8}, "isochoric_heat_capacity_J_per_K_mol_atoms": {"50 K": 2.0, "100 K": 6.6, "200 K": 13.2, "298 K": 17.0, "600 K": 22.0, "1000 K": 23.7}, "isochoric_specific_heat_at_298_K_J_per_g_K": 0.73, "mean_on_site_force_constant_N_per_m": {"Ca": 142, "Si": 752, "O": 315}, "rms_displacement_along_one_axis_at_298_K_Å": {"Ca": 0.08, "Si": 0.068, "O": 0.092}, "rms_displacement_along_one_axis_at_0_K_Å": {"Ca": 0.047, "Si": 0.041, "O": 0.058}, "rms_displacement_by_axis_at_298_K_Å": {"Ca": {"a": 0.081, "b": 0.077, "c": 0.083}, "Si": {"a": 0.07, "b": 0.064, "c": 0.069}, "O": {"a": 0.096, "b": 0.089, "c": 0.091}}}, "measured": ["Measured on CaSiO3 (wollastonite, P-1): Debye temperature 594 K (from elastic constants).", "Measured on CaSiO3 (wollastonite, P-1): heat capacity 85.4 J/(mol K), or 17.1 J/(K·mol of atoms) (presumably 298 K).", "Measured on CaSiO3 (phase not stated): heat capacity 85.27 J/(mol K), or 17.05 J/(K·mol of atoms) (single crystal, 298 K).", "Measured on CaSiO3 (β, wollastonite, triclinic, P-1): heat capacity 85.24 J/(mol K) (298 K).", "Measured on CaSiO3 (phase not stated): standard entropy 84 J/(mol K) (298 K).", "Measured on CaSiO3 (wollastonite, P-1): standard entropy 81.03 J/(mol K) (298 K, calorimetry)."], "ground_state": {"method": "r²SCAN", "program": "dft", "energy_above_hull_meV_per_atom": 0, "magnetic_order": "none"}, "notes_on_the_results": {"notes": ["The zone's boundary is listed only where a wave doubles the cell. The softest mode there has 40% of its kinetic energy on O, 36% on Ca and 24% on Si, and moves the atoms mostly along a."]}, "run_times": {"this_property": ["r²SCAN single point, 409 runs: from 23 s (60 atoms, 32 k-points) to 91 s (120 atoms, 16 k-points) on 16 vCPUs (AMD EPYC), summing to 6.4 h.", "r²SCAN DFPT permittivity and Born charges with their ground state (60 atoms, 18 k-points, further k-points of its own for the field's response): 50 s on 16 vCPUs (AMD EPYC).", "phonopy, phonon spectrum and thermal properties from given force constants (60 atoms): 27 s on 4 vCPUs (AMD EPYC).", "phonopy, phonon density of states from given force constants (60 atoms): 8 s on 4 vCPUs (AMD EPYC).", "phonopy, phonon dispersion from given force constants (60 atoms): 4 s on 4 vCPUs (AMD EPYC).", "Together these used 102 vCPU-hours."]}}